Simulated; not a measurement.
{"material": "amorphous B₇₅Si₂₅ at 2.494 g/cm³", "family": "covalent amorphous films", "design": {"base": "B", "second": "Si", "second_percent": 25, "third": null, "third_percent": 0, "fourth": null, "fourth_percent": 0, "packing": 104}, "nominal_atomic_percent": {"B": 75.0, "Si": 25.0}, "method": "One cell of this glass, which learned potentials quenched from the melt and DFT then relaxed. One cell's values scatter about the glass's. Springs hindered gas molecules from forming while it was hot, and where there is Si they also hinder any O from bonding to C or H. The density is an input. So fast a quench leaves far more dangling bonds than a real film has, and the composition may really crystallise or unmix. VASP then calculated the cells in r²SCAN+rVV10 at one k-point, without spin. A cell counts as relaxed if no force is over 0.15 eV/Å. A learned potential proposes how the ions follow a strain or a field, and directions in which it slides are pinned. That can leave one cell's modulus a fifth too high. The moduli are Voigt's averages, an upper bound. Neighbours are counted within 0.4 Å of the sum of their covalent radii but not across four-membered rings, and their means are over the atoms other than hydrogen. The mean bond length averages each kind of bond's median, and leaves out bonds to hydrogen. The formation energy is from the elements' crystals and molecules, whose runs had their own cutoff and k-meshes, with no correction. The electrons' responses are plain r²SCAN's. The spectrum is of independent electrons on a finer mesh, with the empty bands raised by HSE06's shift. The index is at 633 nm, from ε∞ in a finite field, with that spectrum's dispersion. A defect's absorption can pull a cell's index below √ε∞.", "check_against_measurements": {"summary": "Against measurements on deposited films, at their measured densities, this method's mean error, and its root-mean-square error in a change, were: Young's modulus 15% high and 31% (9 cases, and 4 with no value); index 31% high and 76% (10 cases, and 7 with no value); dielectric constant κ 4% low and 23% (13 cases, and 1 with no value). Over amorphous materials of all sorts, they were 1% high and 2% for 50 bond lengths, and 1% high and 13% for 53 coordination numbers. The index did no better than predicting no change. No formation energy or thermal conductivity was compared.", "properties": {"Young's modulus": {"bar": "missed, with an error in a change of 31%, against a bar of 22% and 143% for predicting no change", "least_change_taken_as_resolved": "37%"}, "dielectric constant κ": {"bar": "missed, with an error in a change of 23%, against a bar of 15% and 40% for predicting no change", "least_change_taken_as_resolved": "27%"}, "mean bond length": {"bar": "missed, with an error in a change of 2.7% among films, against a bar of 2% and 22% for predicting no change", "least_change_taken_as_resolved": "4%"}, "mean coordination number": {"bar": "missed, with an error in a change of 13% (15% among films), against a bar of 10% and 69% for predicting no change", "least_change_taken_as_resolved": "17%"}}, "failed": {"refractive index": "an error in a change of 76%, against a bar of 3.5% and 18% for predicting no change"}}, "atoms_in_the_cell": {"B": 74, "Si": 25}, "density_g_per_cm3": 2.494, "youngs_modulus_gpa": 270.699, "mean_coordination": 5.414, "mean_bond_length_angstrom": 1.907, "formation_energy_ev_per_atom": 0.246, "pressure_gpa": -1.162, "bulk_modulus_gpa": 148.324, "shear_modulus_gpa": 113.185, "hse06_gap_between_levels_at_gamma_ev": 0.461, "failures": ["It gave no response to a field. Its gap in r²SCAN is under 0.25 eV, which is too narrow for a finite field."], "structure_from_the_learned_potential": {"cubic_cell_side_angstrom": 10.0, "positions_angstrom": {"B": [[2.306, 3.763, 1.951], [9.415, 5.786, 1.748], [6.957, 5.524, 8.616], [6.353, 9.068, 2.385], [2.961, 8.717, 5.58], [6.485, 8.331, 9.173], [5.612, 2.785, 1.581], [1.859, 1.801, 8.086], [3.117, 1.686, 9.472], [7.197, 7.395, 5.507], [6.966, 3.11, 0.676], [5.841, 8.359, 6.103], [2.817, 6.986, 5.211], [0.095, 8.671, 9.63], [5.746, 6.674, 9.299], [7.457, 6.972, 9.202], [6.098, 2.547, 7.705], [3.36, 8.936, 8.606], [6.698, 4.271, 1.873], [1.757, 8.092, 9.328], [0.747, 6.252, 2.75], [0.784, 0.453, 7.258], [1.822, 3.759, 4.044], [9.478, 2.864, 2.314], [2.937, 8.911, 0.338], [7.135, 2.418, 9.19], [4.43, 6.19, 5.114], [3.671, 6.152, 2.146], [9.112, 8.581, 3.538], [7.86, 8.175, 2.418], [4.622, 8.921, 4.949], [2.607, 0.532, 0.791], [3.397, 0.651, 8.043], [5.556, 7.338, 4.666], [8.708, 9.806, 4.719], [2.237, 5.295, 2.679], [2.78, 4.716, 6.863], [3.412, 5.885, 3.811], [2.353, 9.364, 7.153], [1.733, 6.02, 6.224], [9.073, 5.583, 3.526], [9.474, 4.272, 0.948], [0.045, 1.455, 8.496], [9.787, 0.366, 0.077], [7.176, 0.576, 4.599], [5.779, 0.093, 5.545], [1.517, 5.584, 4.278], [0.833, 3.331, 1.223], [4.371, 4.611, 4.498], [1.272, 2.632, 2.762], [9.512, 9.783, 8.425], [1.341, 4.919, 7.747], [7.448, 9.196, 5.922], [8.901, 3.751, 3.804], [1.252, 9.255, 0.763], [6.428, 7.374, 3.029], [0.77, 8.716, 7.897], [8.162, 7.039, 3.886], [3.972, 0.168, 9.716], [0.173, 4.409, 4.802], [5.074, 8.466, 3.341], [8.385, 4.429, 2.315], [7.968, 9.869, 3.054], [3.576, 6.283, 6.621], [8.739, 2.561, 8.151], [8.796, 8.093, 5.18], [0.31, 2.762, 4.181], [2.005, 3.355, 7.423], [4.437, 4.826, 6.196], [6.764, 1.527, 0.721], [7.366, 1.532, 7.835], [5.643, 0.05, 3.788], [7.611, 2.828, 6.73], [1.046, 5.161, 1.192]], "Si": [[8.045, 6.282, 7.035], [1.199, 1.851, 0.075], [8.731, 7.442, 0.654], [5.71, 5.958, 1.836], [8.586, 1.155, 1.612], [9.509, 4.379, 6.798], [0.172, 7.364, 6.568], [3.235, 3.111, 5.521], [2.599, 1.185, 2.648], [4.648, 7.653, 7.746], [1.939, 9.662, 4.224], [7.627, 9.588, 7.875], [0.919, 8.316, 2.592], [0.281, 0.951, 5.278], [6.045, 4.393, 7.28], [5.865, 9.795, 0.442], [4.788, 1.629, 3.026], [3.476, 8.085, 2.113], [4.74, 1.434, 6.711], [7.521, 2.625, 4.786], [5.801, 3.637, 3.614], [8.26, 4.175, 9.363], [3.868, 3.296, 0.609], [1.768, 6.023, 9.466], [4.03, 5.636, 0.107]]}}, "structure_relaxed_by_dft": {"cubic_cell_side_angstrom": 10.0, "positions_angstrom": {"B": [[2.441, 4.075, 1.509], [9.43, 5.803, 1.768], [7.014, 5.516, 8.721], [6.345, 9.041, 2.36], [2.916, 8.699, 5.57], [6.533, 8.364, 9.167], [5.603, 2.838, 1.491], [1.839, 1.811, 8.076], [3.118, 1.684, 9.434], [7.201, 7.355, 5.522], [7.123, 2.992, 0.769], [5.835, 8.328, 6.06], [2.761, 6.947, 5.217], [0.086, 8.717, 9.628], [5.794, 6.736, 9.315], [7.515, 7.025, 9.099], [6.061, 2.528, 7.694], [3.357, 8.943, 8.615], [6.697, 4.239, 1.855], [1.749, 8.164, 9.259], [0.733, 6.179, 2.833], [0.781, 0.484, 7.228], [1.704, 3.815, 4.4], [9.547, 2.93, 2.337], [2.894, 8.919, 0.377], [7.036, 2.391, 9.213], [4.416, 6.162, 5.103], [3.635, 5.848, 2.131], [9.085, 8.533, 3.52], [7.829, 8.142, 2.405], [4.618, 8.897, 4.911], [2.602, 0.585, 0.82], [3.391, 0.619, 8.036], [5.542, 7.311, 4.633], [8.71, 9.78, 4.681], [2.176, 4.977, 2.938], [2.789, 4.763, 6.938], [3.432, 5.836, 3.799], [2.324, 9.344, 7.171], [1.721, 6.054, 6.307], [9.018, 5.561, 3.551], [9.493, 4.274, 0.98], [0.058, 1.493, 8.497], [9.778, 0.404, 0.075], [7.183, 0.549, 4.598], [5.76, 0.074, 5.493], [1.526, 5.636, 4.384], [0.903, 3.405, 1.195], [4.466, 4.554, 4.581], [1.628, 3.049, 2.8], [9.488, 9.817, 8.419], [1.324, 4.953, 7.765], [7.456, 9.171, 5.919], [8.895, 3.724, 3.826], [1.213, 9.308, 0.775], [6.393, 7.309, 2.986], [0.726, 8.769, 7.863], [8.1, 7.008, 3.895], [3.973, 0.141, 9.734], [0.08, 4.394, 4.904], [5.042, 8.387, 3.283], [8.392, 4.423, 2.322], [7.936, 9.841, 3.027], [3.562, 6.305, 6.638], [8.747, 2.597, 8.111], [8.787, 8.07, 5.153], [0.351, 2.801, 4.119], [1.965, 3.384, 7.438], [4.456, 4.858, 6.287], [6.701, 1.478, 0.733], [7.369, 1.53, 7.873], [5.646, 9.999, 3.75], [7.539, 2.799, 6.736], [0.999, 5.201, 1.096]], "Si": [[8.034, 6.214, 7.037], [1.211, 1.878, 0.08], [8.751, 7.453, 0.655], [5.694, 5.897, 1.751], [8.614, 1.193, 1.632], [9.448, 4.277, 6.876], [0.111, 7.391, 6.575], [3.281, 3.123, 5.647], [2.674, 1.35, 2.672], [4.651, 7.667, 7.736], [2.007, 9.753, 4.168], [7.639, 9.597, 7.844], [0.936, 8.301, 2.599], [0.278, 0.958, 5.213], [6.037, 4.415, 7.417], [5.837, 9.748, 0.466], [4.887, 1.574, 2.905], [3.381, 7.892, 2.112], [4.698, 1.409, 6.679], [7.507, 2.569, 4.782], [5.808, 3.598, 3.589], [8.231, 4.115, 9.458], [3.966, 3.337, 0.366], [1.77, 6.116, 9.436], [4.053, 5.695, 9.983]]}}, "run_times": ["melt and quenches on learned NEPs in LAMMPS, and an anneal on PET-MAD-S 1.6, 6 runs (99 to 101 atoms): 3,809 to 3,945 s each on 4 vCPUs (AMD EPYC).", "r²SCAN+rVV10 relaxation in VASP, 6 runs (99 to 101 atoms): 319 to 648 s each on 16 vCPUs (AMD EPYC, Intel Xeon).", "r²SCAN response to a field in VASP, with no result, 3 runs: 23 to 42 s each on 16 vCPUs (AMD EPYC, Intel Xeon).", "r²SCAN+rVV10 elastic constants in VASP, 6 runs (99 to 101 atoms): 458 to 704 s each on 16 vCPUs (AMD EPYC, Intel Xeon).", "HSE06 levels in VASP, 4 runs (99 to 101 atoms): 33 to 59 s each on 16 vCPUs (AMD EPYC, Intel Xeon).", "r²SCAN optical spectrum in VASP, 4 runs (99 to 101 atoms): 170 to 218 s each on 16 vCPUs (AMD EPYC, Intel Xeon).", "r²SCAN response to a field in VASP (101 atoms): 528 s on 16 vCPUs (Intel Xeon).", "r²SCAN+rVV10 force constants in VASP (101 atoms): 276 s on 16 vCPUs (Intel Xeon)."]}